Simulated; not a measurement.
{"formula": "CuInGaO4", "space_group": "R3m", "property": "magnetic ground state among collinear orders", "method": {"name": "r²SCAN", "program": "dft", "known_error": "On oxides and halides that come out as metals without a U in our tests, it told rightly whether a magnet has a net moment or is an antiferromagnet in 25 of 44, and gave moments to 32 of 38 that have no magnetic order. Its competing phases and elements may have used any of our builds. Put on one zero, their energies agreed within 0.13 meV per atom in nine of ten, but about one magnetic run in fifty ended in another state."}, "notes": ["The moments are spins alone, and a site's is that within a sphere whose radius is about 0.4 of its atom's shortest bond.", "A label such as O1 counts that element's sites, in the structure's order.", "Without a U, r²SCAN can turn an insulating oxide or halide with moments into a metal.", "r²SCAN can give a metal moments that are too large, or that the real one lacks, and can choose the wrong order."], "caution": "Some of these results are doubtful; see the notes after them.", "values": {"magnetic_order": "ferromagnetic", "kind_of_order_is_decided_in_this_method": false, "net_moment_μB_per_formula_unit": 1.02, "magnetisation_T": 0.15, "site_moments_μB": {"Cu": 0.69, "O1": 0.08, "O2": 0.16, "O4": 0.08}, "spin_polarisation_at_fermi_level_percent": -92, "list_of_orders": [{"order": "parallel spins", "energy_meV_per_magnetic_atom": 0}, {"order": "spins opposed in none of the Cu–Cu pairs at 3.40 Å, none at 5.88 Å and all at 8.32 Å", "energy_meV_per_magnetic_atom": 1.4}, {"order": "spins opposed in 1/3 of the Cu–Cu pairs at 3.40 Å, 2/3 at 5.88 Å and 1/6 at 8.32 Å", "energy_meV_per_magnetic_atom": 28}, {"order": "spins opposed in 2/3 of the Cu–Cu pairs at 3.40 Å, 2/3 at 5.88 Å and 1/3 at 8.32 Å", "energy_meV_per_magnetic_atom": 41}]}, "structure": {"cell": {"a": 3.395, "c": 24.27}, "sites": [["Cu", "3a", 0, 0, 0], ["In", "3a", 0, 0, 0.2145], ["Ga", "3a", 0, 0, 0.4246], ["O", "3a", 0, 0, 0.0865], ["O", "3a", 0, 0, 0.3456], ["O", "3a", 0, 0, 0.5026], ["O", "3a", 0, 0, 0.9202]], "relaxed_in": "r²SCAN", "starting_structure": "a calculated one from the Alexandria database"}, "ground_state": {"method": "r²SCAN", "program": "dft", "energy_above_hull_meV_per_atom": 79}, "notes_on_the_results": {"notes": ["By their coarse meshes of k-points, the list's energies can be several meV off.", "The polarisation is averaged over about 0.1 eV, and is negative since it favours the minority spin.", "The magnetic order is undecided, since the lowest states are too close to rank with confidence. One of them has opposed spins and no net moment, and the values are for another.", "This is the lowest state found from seven collinear starts. The list's distances and energies, per Cu, are from rougher runs with fewer k-points, on the structure relaxed from parallel spins. With the full k-points, and relaxed only where that promised a gain, the best other state lies 0.7 meV per Cu higher. The list leaves out further states, from +43 up.", "The Cu ions lie on a symmetry axis and, by a rough count from the net moment, may have their d level partly filled, and no run started from a Jahn–Teller distortion that alternates from ion to ion. So r²SCAN could have missed a gap that needs such a distortion, or an order of the orbitals or charges."]}}